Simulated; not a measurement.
{"material": "amorphous SiO₂/largely crystalline HfO₂ with an oxide layer of 50% Ca and 50% Nb, at 3.6×10¹⁴ cations/cm²", "family": "thinner and thicker dipole layers between amorphous silica and largely crystalline hafnia", "design": {"dopant": "Ca", "codopant": "Nb", "share": 50, "cations": 4}, "added_cations_1e14_per_cm2": {"Ca": 1.81, "Nb": 1.81}, "method": "Learned potentials made this structure. NEP89 quenched the two films, and PET-MAD relaxed them, and then, with every mass set to 25 u, melted the middle of the stack at 5000 K, held it at 3200 K for 4.5 ps, cooled it to 1400 K in 9 ps and then to 100 K, and relaxed it. r²SCAN at 500 eV (PAW, Γ point, dipole correction) then relaxed it for up to 12 steps, towards 0.12 eV/Å. Atoms tagged 0 stayed where the potentials put them, and those tagged 2 moved as one body. The undoped stacks' and crystalline oxides' values were calculated beforehand in the DFT code, with the same PAW files. A threshold shift is the vacuum step of a blank, which is the same stack with a layer of HfO₂, less this stack's. The blank's layer has as many cations as this one. What HSE06 adds to the blank is taken from a blank with eight. No cell was tested for whether bonds still join the silica to the hafnia.", "check_against_measurements": "At this dose the method failed its check. With La, Al and Y, mean shifts from the blank were 0.165 V off, where predicting no shift gives 0.166, though the three came out in the measured order. From the stack with no layer, which wasn't the check's zero, they were 0.05 V off. The measured values were interpolated or scaled from other doses, and the other elements and quantities are unchecked at this one. No measured shift was compared for Ca. No measured shift was compared for Nb.", "limits": "There is no silicon channel, gate metal or fixed charge, and the layer was put at the interface by hand. The potentials have no explicit long-range electrostatics. PET-MAD's energies favour large dipoles more than r²SCAN's do, so it probably exaggerates differences between layers. The slab's free faces can set its gap. The melt's height is fixed by an assumed volume for each oxide, which the added thickness mostly repeats.", "note": "This is one small glass. Its step scatters from glass to glass by 0.6 to 1.2 V, depending on the layer, so only the mean of many is a prediction. A state's shares are as the DFT code divides it among the atoms, and another division would give other shares.", "zero_of_the_shifts": "The blank only adds HfO₂ to HfO₂, which should shift nothing, yet its vacuum step lies 0.21 ± 0.05 V from that of the stack with no layer, for an unknown cause. So the zero of these shifts is unsure by about that much, and those from the blank were mostly more negative than the measured ones.", "threshold_shift_of_all_cells_V": {"mean": -0.224, "standard_error": 0.067, "cells": 128, "mean_from_the_stack_with_no_layer": -0.011}, "r2SCAN": {"vacuum_step_hafnia_less_silica_eV": -0.129, "slab_gap_eV": 3.142, "highest_filled_state_shares": {"O": 0.95, "Si": 0.0, "Hf": 0.04, "Ca": 0.0, "Nb": 0.0}, "lowest_empty_state_shares": {"O": 0.34, "Si": 0.0, "Hf": 0.08, "Ca": 0.01, "Nb": 0.58}, "threshold_shift_V": -0.954, "largest_force_left_eV_per_angstrom": 0.078, "dopants": {"Ca": {"effective_coordination_number": 3.9, "oxygen_bond_angstrom": 2.334, "share_of_its_oxygens_on_Si": 0.4, "share_of_its_oxygens_on_Hf": 0.6}, "Nb": {"effective_coordination_number": 3.96, "oxygen_bond_angstrom": 1.868, "share_of_its_oxygens_on_Si": 0.11, "share_of_its_oxygens_on_Hf": 0.89}}, "Si_O_Si_bridges": 43, "oxygens_on_one_Si": 10, "O_O_bonds": 0}, "structure_from_the_learned_potentials": {"cell_angstrom": [10.5, 10.5, 28.0], "elements": "O O Si Si Si Si O Si O O O Si O O O O O O O O Si Si Si Si O O O O O O O Si O O O O O O Si O Si O O O Si Si Si Si O O Si Si Si O O O Si O O O O O O Si Si Si O O O O O O Hf O O O Hf O Hf O O Hf Hf O Hf O O O O Hf O Hf Hf O O O O O O O O O O O O O O O O Hf O O Hf Hf O Hf O O O O Hf Hf Hf O Hf Hf Hf Hf O O O O O O Hf O O O O Hf Hf O O Hf Ca Ca O O Nb Nb O O O O O", "tags": "01000011111001110101001001000010001001101101101111101111101100010011000011211122222122212221112211222121211111121222211212121221121122211211212111111111111", "positions_angstrom": [[1.488, 1.186, 7.014], [7.722, 9.244, 11.149], [5.208, 3.607, 6.358], [2.001, 6.512, 8.579], [0.108, 1.765, 7.709], [2.524, 10.424, 6.788], [10.126, 5.8, 11.63], [8.529, 2.188, 12.698], [3.702, 1.548, 9.798], [2.814, 3.545, 11.229], [9.244, 2.29, 14.12], [10.142, 4.735, 8.009], [2.964, 9.984, 8.307], [3.044, 5.45, 12.763], [4.048, 1.592, 12.342], [7.452, 1.03, 12.428], [0.076, 7.246, 5.215], [4.354, 9.45, 10.261], [6.92, 10.474, 6.227], [4.34, 8.24, 14.298], [5.449, 0.636, 6.561], [6.545, 5.991, 6.5], [3.958, 4.76, 11.586], [3.738, 6.014, 6.223], [5.057, 3.62, 7.975], [6.586, 3.784, 10.03], [7.717, 6.801, 5.744], [5.443, 2.107, 5.882], [2.614, 6.814, 5.391], [1.752, 9.341, 5.857], [2.441, 8.823, 12.008], [5.653, 4.68, 9.038], [9.348, 0.839, 7.2], [1.266, 7.563, 7.583], [6.043, 9.405, 13.116], [9.539, 5.99, 7.188], [3.376, 6.123, 7.808], [3.425, 0.255, 14.382], [9.045, 6.006, 10.49], [9.103, 8.836, 6.33], [3.981, 1.743, 13.947], [9.745, 2.001, 11.611], [10.342, 3.314, 7.228], [9.967, 10.094, 10.258], [6.835, 4.446, 11.498], [9.23, 7.217, 6.144], [3.01, 1.925, 11.174], [5.45, 7.792, 13.156], [4.457, 5.219, 10.078], [9.203, 4.785, 9.355], [0.122, 1.023, 10.648], [4.172, 0.146, 9.186], [3.471, 8.218, 10.913], [7.526, 5.865, 11.125], [9.154, 7.511, 9.8], [0.303, 1.855, 9.288], [8.7, 9.062, 9.863], [7.96, 9.428, 8.424], [1.594, 1.137, 11.372], [7.868, 3.633, 12.435], [6.523, 4.466, 5.932], [3.907, 4.44, 5.795], [3.986, 0.092, 6.041], [7.518, 9.914, 12.606], [1.427, 7.761, 5.966], [8.323, 10.082, 6.998], [5.388, 4.379, 12.273], [2.54, 7.267, 9.942], [5.176, 6.732, 6.033], [1.083, 5.178, 8.619], [6.45, 5.825, 8.151], [5.37, 0.556, 8.18], [9.655, 9.701, 15.477], [4.065, 9.775, 16.729], [7.462, 4.073, 20.963], [8.513, 9.623, 13.82], [7.449, 4.527, 18.145], [0.746, 9.858, 14.403], [7.463, 7.854, 22.342], [0.467, 6.607, 20.76], [3.962, 4.079, 20.972], [5.713, 5.19, 21.246], [3.96, 7.857, 22.348], [6.525, 8.386, 15.859], [5.713, 10.445, 21.254], [0.462, 4.078, 20.972], [9.212, 1.308, 22.735], [0.909, 4.196, 14.652], [2.211, 1.313, 22.742], [3.962, 2.609, 22.366], [5.712, 1.31, 22.732], [0.501, 0.659, 18.273], [1.045, 7.511, 16.71], [4.28, 2.517, 17.188], [2.212, 9.005, 22.779], [2.212, 3.757, 22.785], [9.015, 4.043, 16.65], [1.959, 7.195, 14.946], [9.209, 3.753, 22.784], [0.465, 9.332, 20.962], [3.955, 1.36, 20.779], [5.199, 7.702, 18.444], [2.211, 6.563, 22.726], [2.659, 7.674, 18.109], [7.461, 1.355, 20.777], [7.763, 6.402, 17.352], [9.774, 1.009, 16.49], [6.584, 0.576, 16.585], [5.647, 10.288, 19.111], [5.326, 9.98, 15.286], [9.176, 4.823, 19.171], [3.95, 6.608, 20.762], [7.365, 0.621, 18.565], [0.464, 7.855, 22.347], [5.714, 9.001, 22.774], [2.212, 10.451, 21.26], [7.462, 9.328, 20.956], [0.827, 2.64, 17.656], [0.587, 9.453, 17.187], [3.96, 9.332, 20.962], [2.414, 8.974, 13.934], [0.462, 2.608, 22.367], [3.901, 5.97, 18.38], [9.213, 6.558, 22.714], [0.517, 4.397, 18.573], [9.212, 5.189, 21.246], [2.212, 5.195, 21.251], [3.809, 9.337, 18.59], [6.441, 4.27, 16.257], [5.715, 3.755, 22.785], [7.006, 2.545, 18.116], [2.328, 4.98, 19.159], [5.71, 6.561, 22.713], [0.464, 1.36, 20.78], [7.462, 2.606, 22.363], [3.603, 5.434, 16.501], [9.284, 0.483, 19.18], [9.211, 8.998, 22.772], [9.713, 7.727, 15.773], [10.208, 2.894, 15.773], [9.214, 10.445, 21.255], [5.68, 5.106, 18.984], [7.46, 6.602, 20.758], [2.703, 5.057, 14.783], [8.037, 6.156, 15.057], [0.718, 4.16, 12.279], [2.243, 10.491, 19.09], [3.37, 3.137, 14.426], [5.817, 2.509, 16.434], [6.878, 7.969, 17.603], [5.474, 1.584, 14.617], [6.526, 6.749, 13.598], [8.097, 9.283, 17.893], [4.655, 7.445, 11.758], [0.677, 5.666, 17.15]]}, "structure_after_r2SCAN": {"cell_angstrom": [10.5, 10.5, 28.0], "elements": "O O Si Si Si Si O Si O O O Si O O O O O O O O Si Si Si Si O O O O O O O Si O O O O O O Si O Si O O O Si Si Si Si O O Si Si Si O O O Si O O O O O O Si Si Si O O O O O O Hf O O O Hf O Hf O O Hf Hf O Hf O O O O Hf O Hf Hf O O O O O O O O O O O O O O O O Hf O O Hf Hf O Hf O O O O Hf Hf Hf O Hf Hf Hf Hf O O O O O O Hf O O O O Hf Hf O O Hf Ca Ca O O Nb Nb O O O O O", "tags": "01000011111001110101001001000010001001101101101111101111101100010011000011211122222122212221112211222121211111121222211212121221121122211211212111111111111", "positions_angstrom": [[1.488, 1.186, 7.014], [7.712, 9.144, 11.15], [5.208, 3.607, 6.358], [2.001, 6.512, 8.579], [0.108, 1.765, 7.709], [2.524, 10.424, 6.788], [10.165, 5.769, 11.59], [8.46, 2.066, 12.681], [3.674, 1.554, 9.75], [2.807, 3.475, 11.229], [9.1, 2.098, 14.131], [10.142, 4.735, 8.009], [2.964, 9.984, 8.307], [3.041, 5.368, 12.754], [4.03, 1.436, 12.281], [7.383, 0.919, 12.365], [0.076, 7.246, 5.215], [4.332, 9.456, 10.27], [6.92, 10.474, 6.227], [4.258, 8.081, 14.236], [5.449, 0.636, 6.561], [6.545, 5.991, 6.5], [3.953, 4.685, 11.582], [3.738, 6.014, 6.223], [5.057, 3.62, 7.975], [6.603, 3.774, 10.001], [7.717, 6.801, 5.744], [5.443, 2.107, 5.882], [2.614, 6.814, 5.391], [1.752, 9.341, 5.857], [2.4, 8.778, 11.991], [5.653, 4.68, 9.038], [9.348, 0.839, 7.2], [1.266, 7.563, 7.583], [5.989, 9.267, 13.096], [9.539, 5.99, 7.188], [3.376, 6.123, 7.808], [3.337, 0.106, 14.338], [9.056, 5.975, 10.484], [9.103, 8.836, 6.33], [3.93, 1.571, 13.888], [9.713, 1.906, 11.625], [10.342, 3.314, 7.228], [9.953, 10.037, 10.24], [6.842, 4.398, 11.488], [9.23, 7.217, 6.144], [2.992, 1.862, 11.149], [5.391, 7.661, 13.12], [4.442, 5.168, 10.075], [9.198, 4.759, 9.341], [0.093, 0.967, 10.635], [4.172, 0.146, 9.186], [3.452, 8.207, 10.906], [7.55, 5.814, 11.135], [9.143, 7.467, 9.765], [0.255, 1.835, 9.292], [8.684, 9.014, 9.86], [7.96, 9.428, 8.424], [1.57, 1.083, 11.335], [7.864, 3.541, 12.401], [6.523, 4.466, 5.932], [3.907, 4.44, 5.795], [3.986, 0.092, 6.041], [7.46, 9.808, 12.607], [1.427, 7.761, 5.966], [8.323, 10.082, 6.998], [5.39, 4.286, 12.243], [2.532, 7.262, 9.926], [5.176, 6.732, 6.033], [1.083, 5.178, 8.619], [6.45, 5.825, 8.151], [5.37, 0.556, 8.18], [9.485, 9.428, 15.573], [3.934, 9.542, 16.658], [7.452, 3.582, 20.865], [8.419, 9.526, 13.849], [7.422, 4.304, 18.091], [0.647, 9.571, 14.513], [7.453, 7.363, 22.244], [0.457, 6.117, 20.662], [3.952, 3.588, 20.874], [5.703, 4.699, 21.148], [3.95, 7.366, 22.25], [6.316, 8.124, 15.902], [5.703, 9.955, 21.156], [0.452, 3.587, 20.874], [9.202, 0.817, 22.637], [0.859, 3.941, 14.59], [2.201, 0.822, 22.644], [3.952, 2.118, 22.268], [5.702, 0.819, 22.634], [0.478, 0.375, 18.265], [0.955, 7.267, 16.631], [4.274, 2.288, 17.09], [2.202, 8.514, 22.681], [2.202, 3.267, 22.687], [8.984, 3.857, 16.559], [1.921, 6.976, 14.896], [9.199, 3.263, 22.686], [0.455, 8.841, 20.864], [3.945, 0.869, 20.681], [5.116, 7.339, 18.403], [2.201, 6.072, 22.628], [2.608, 7.354, 18.024], [7.451, 0.865, 20.679], [7.66, 6.247, 17.42], [9.683, 0.782, 16.504], [6.5, 0.372, 16.49], [5.799, 9.74, 18.925], [5.228, 9.794, 15.256], [9.162, 4.456, 19.087], [3.94, 6.117, 20.664], [7.398, 0.376, 18.44], [0.454, 7.364, 22.249], [5.704, 8.51, 22.676], [2.202, 9.96, 21.162], [7.452, 8.837, 20.858], [0.785, 2.368, 17.61], [0.468, 9.159, 17.207], [3.95, 8.842, 20.864], [2.318, 8.807, 13.928], [0.452, 2.118, 22.269], [3.879, 5.632, 18.316], [9.203, 6.067, 22.616], [0.515, 4.128, 18.488], [9.202, 4.698, 21.148], [2.202, 4.704, 21.153], [3.758, 8.966, 18.491], [6.434, 4.094, 16.196], [5.705, 3.264, 22.687], [7.026, 2.3, 18.019], [2.341, 4.586, 19.072], [5.7, 6.07, 22.615], [0.454, 0.869, 20.682], [7.452, 2.116, 22.265], [3.602, 5.152, 16.417], [9.256, 0.056, 19.115], [9.201, 8.508, 22.674], [9.621, 7.428, 15.712], [10.154, 2.651, 15.738], [9.204, 9.954, 21.157], [5.625, 4.716, 18.919], [7.45, 6.111, 20.66], [2.631, 4.88, 14.748], [7.871, 5.911, 15.104], [0.674, 4.061, 12.241], [2.202, 10.103, 19.02], [3.327, 2.973, 14.328], [5.812, 2.313, 16.344], [6.8, 7.838, 17.633], [5.424, 1.396, 14.541], [6.455, 6.602, 13.549], [8.128, 9.151, 17.493], [4.628, 7.379, 11.691], [0.684, 5.409, 17.079]]}, "run_times": ["melt and quench of 2 cells with the learned potential PET-MAD, 64 runs (155 atoms): 2,238 to 5,243 s each on 4 vCPUs (AMD EPYC, Intel Xeon).", "r²SCAN relaxation, 128 runs (155 atoms): 98 to 640 s each on 16 vCPUs (AMD EPYC, Intel Xeon).", "HSE06 single point, 4 runs (155 atoms): 400 to 647 s each on 16 vCPUs (AMD EPYC)."]}